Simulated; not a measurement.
{"formula": "La2PtGa3", "space_group": "Fmmm", "property": "Bader charges", "method": {"name": "r²SCAN, with Bader's analysis of the density", "program": "our DFT code", "known_error": "In our tests on over 100 crystals, our DFT code's and VASP's mean charges of an element differed by 0.01 e in the median, and by about 0.3 e at most, in perchlorates, where our DFT code's match a calculation with all the electrons."}, "notes": ["Sites are numbered by element in the order of the structure's list, and are given only where an element's atoms differ by 0.05 e or more.", "A Bader charge is not an oxidation state: in a salt it's usually smaller, and in an alloy it also counts how the atoms share the space.", "Our own script averages the atoms' charges, and gives any maximum of the density on a bond between two like atoms of a non-metal or metalloid to those atoms.", "Electrons between the atoms, as in an electride, count as an atom's unless the density has a maximum there.", "The values leave out spin–orbit coupling."], "structure": {"cell": {"a": 8.447, "b": 8.788, "c": 15.185}, "sites": [["La", "8f", 0.25, 0.25, 0.25], ["La", "8g", 0.2322, 0, 0], ["Pt", "8i", 0, 0, 0.1665], ["Ga", "8i", 0, 0, 0.3346], ["Ga", "16m", 0, 0.2446, 0.417]], "relaxed_in": "r²SCAN", "starting_structure": "a calculated one from the Alexandria database"}, "values": {"mean_charges_e": {"La": 1.55, "Pt": -1.49, "Ga": -0.54}, "charges_of_unlike_sites_e": {"La1": 1.59, "La2": 1.51}, "mean_basin_volumes_Å3": {"La": 22.9, "Pt": 28.4, "Ga": 22.2}}, "ground_state": {"method": "r²SCAN", "program": "our DFT code", "energy_above_hull_meV_per_atom": 44, "magnetic_order": "none"}, "run_times": {"this_property": ["Our DFT code, r²SCAN single point with Bader charges (12 atoms, 360 k-points): 19 s on 16 vCPUs (AMD EPYC)."]}}